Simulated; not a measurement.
{"formula": "PtSnS4", "space_group": "P2/m", "property": "electric field gradients and quadrupole couplings", "method": {"name": "r²SCAN+rVV10", "program": "dft", "known_error": "In our tests on 74 crystals, 83 quadrupole couplings of various elements lay typically 10% from the measured ones, and within 25% four times in five, though small ones can be far off."}, "notes": ["The gradients are for atoms at rest. Vzz is the tensor's principal value of largest size. A coupling is the size of eQVzz/h, for the isotope's tabulated quadrupole moment Q (Stone, IAEA, INDC(NDS)-0833, 2021). A site's number counts its element's sites in the structure's order.", "Spin–orbit coupling is left out, which can move the gradients at and beside Pt and Sn. In our tests it moved some heavy elements' by next to nothing, and Bi's in Bi₂Se₃ by over half.", "The remaining notes are on the crystal's structure and ground state.", "The gap in r²SCAN+rVV10 is typically 20 to 30% too narrow, by our tests."], "caution": "Some of these results are doubtful; see the notes after them.", "values": {"sites": {"Pt": {"Vzz_1e21_V_per_m2": null}, "Sn": {"Vzz_1e21_V_per_m2": -5.38, "asymmetry": 0.84}, "S1": {"Vzz_1e21_V_per_m2": 8.18, "asymmetry": 0.49, "Vzz_axis": "at 16° to its shortest bond (to Pt)", "isotope": "33S", "quadrupole_coupling_size_MHz": 13.7, "highest_NQR_line_MHz": 7.14}, "S2": {"Vzz_1e21_V_per_m2": -9.02, "asymmetry": 0.31, "Vzz_axis": "at 72° to its shortest bond (to Pt)", "isotope": "33S", "quadrupole_coupling_size_MHz": 15.1, "highest_NQR_line_MHz": 7.69}}}, "structure": {"cell": {"a": 6.223, "b": 3.61, "c": 5.586, "beta": 90.84}, "sites": [["Pt", "1a", 0, 0, 0], ["Sn", "1e", 0.5, 0.5, 0], ["S", "2m", 0.3162, 0, 0.2512], ["S", "2n", 0.1447, 0.5, 0.7693]], "relaxed_in": "r²SCAN+rVV10", "starting_structure": "a calculated one from the Open Quantum Materials Database"}, "ground_state": {"method": "r²SCAN+rVV10", "program": "dft", "energy_above_hull_meV_per_atom": 7, "magnetic_order": "none"}, "notes_on_the_results": {"notes": ["In 10²¹ V/m², Vzz comes out as +3.86 (asymmetry 0.07) at Pt. That isn't given as a value, since it's what is left of large parts that cancel, on which our codes have disagreed.", "By Löwdin's projections, S1's p orbital along the axis of Vzz holds 1.41 electrons, and the two across it 1.56 each on average; S2's p orbital along the axis of Vzz holds 1.60 electrons, and the two across it 1.42 each on average. These counts move charge from anions to cations, so they compare only between sites with like neighbours, and to about 0.03 electron. In our tests an imbalance of under 0.2 electron followed the gradient poorly.", "Where the asymmetry is near 1, Vzz's sign and axis say little.", "The remaining notes are on the crystal's structure and ground state.", "The crystal's relaxation moved far from the starting structure."]}, "run_times": {"this_property": ["r²SCAN+rVV10 single point with electric field gradients (6 atoms, 288 k-points): 12 s on 4 vCPUs (AMD EPYC).", "r²SCAN+rVV10 single point (6 atoms, 288 k-points): 14 s on 4 vCPUs (Intel Xeon).", "Together these used 1.7 vCPU-minutes."]}}